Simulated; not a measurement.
{"formula": "TiRh5Ga2", "space_group": "I4/mmm", "property": "Bader charges", "method": {"name": "r²SCAN, with Bader's analysis of the density", "program": "our DFT code", "known_error": "In our tests on over 100 crystals, our DFT code's and VASP's mean charges of an element differed by 0.01 e in the median, and by about 0.3 e at most, in perchlorates, where our DFT code's match a calculation with all the electrons."}, "notes": ["Sites are numbered by element in the order of the structure's list, and are given only where an element's atoms differ by 0.05 e or more.", "A Bader charge is not an oxidation state: in a salt it's usually smaller, and in an alloy it also counts how the atoms share the space.", "Our own script averages the atoms' charges, and gives any maximum of the density on a bond between two like atoms of a non-metal or metalloid to those atoms.", "Electrons between the atoms, as in an electride, count as an atom's unless the density has a maximum there."], "values": {"mean_charges_e": {"Ti": 1.57, "Rh": -0.56, "Ga": 0.62}, "charges_of_unlike_sites_e": {"Rh1": -0.37, "Rh2": -0.61}, "mean_basin_volumes_Å3": {"Ti": 9.2, "Rh": 16.0, "Ga": 10.5}}, "structure": {"cell": {"a": 4.014, "c": 13.695}, "sites": [["Ti", "2a", 0, 0, 0], ["Rh", "2b", 0, 0, 0.5], ["Rh", "8g", 0, 0.5, 0.1333], ["Ga", "4e", 0, 0, 0.2501]], "relaxed_in": "r²SCAN", "starting_structure": "a calculated one from the Alexandria database"}, "ground_state": {"method": "r²SCAN", "program": "our DFT code", "energy_above_hull_meV_per_atom": 31, "magnetic_order": "none"}, "run_times": {"this_property": ["Our DFT code, r²SCAN single point with Bader charges (8 atoms, 800 k-points): 27 s on 4 vCPUs (AMD EPYC)."]}}